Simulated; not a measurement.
{"formula": "Cs4ZnH6", "space_group": "Cm", "property": "effective masses", "method": {"name": "r²SCAN+rVV10 without spin–orbit coupling or phonons, as the bare bands' conductivity masses, averaged over each edge's carriers at 300 K", "program": "The DFT code and BoltzTraP2 26.3.1", "known_error": "We have no test on bands as narrow as its holes', whose masses depend strongly on the functional, and whose real carriers often hop as small polarons, while in our tests the electrons' masses of 12 semiconductors were 8% off HSE06's."}, "notes": ["A carrier's mass is the harmonic mean over directions.", "The distance to the next band is the least at one k-point, among the states within 0.1 eV of the edge.", "Coordinates of k are in the reciprocal axes of the conventional cell.", "The remaining notes are on the crystal's structure and ground state.", "The gap in r²SCAN+rVV10 is typically 20 to 30% too narrow, by our tests."], "values": {"electron_mass_mₑ": 1.3, "electron_masses_by_direction_mₑ": {"along b": 1.2, "at 19° from the normal to the ab plane": 1.2, "at 19° from a": 1.4}, "electron_density_of_states_mass_mₑ": 2.9, "effective_density_of_conduction_states_at_300_K_per_cm3": 1.2e+20, "conduction_bottom_at": "near k = (0.65, 0.37, −0.38)", "distance_to_the_next_conduction_band_eV": 0.35, "hole_mass_mₑ": 3.4, "hole_masses_by_direction_mₑ": {"along b": 1.7, "at 2° from c": 4.3, "at 2° from the normal to the bc plane": 24}, "hole_density_of_states_mass_mₑ": 5.5, "effective_density_of_valence_states_at_300_K_per_cm3": 3.3e+20, "valence_top_at": "near k = (0, 0.5, 0)", "distance_to_the_next_valence_band_eV": 0.18}, "structure": {"cell": {"a": 12.31, "b": 6.064, "c": 8.736, "beta": 120.96}, "sites": [["Cs", "2a", 0, 0, 0], ["Cs", "2a", 0.2243, 0, 0.7752], ["Cs", "2a", 0.422, 0, 0.4827], ["Cs", "2a", 0.6805, 0, 0.3572], ["Zn", "2a", 0.6904, 0, 0.9768], ["H", "2a", 0.1596, 0, 0.4003], ["H", "2a", 0.54, 0, 0.9263], ["H", "2a", 0.6992, 0, 0.7934], ["H", "2a", 0.9418, 0, 0.6197], ["H", "4b", 0.26, 0.2772, 0.0962]], "relaxed_in": "r²SCAN+rVV10", "starting_structure": "a calculated one from the Alexandria database"}, "ground_state": {"method": "r²SCAN+rVV10", "program": "dft", "energy_above_hull_meV_per_atom": 57, "magnetic_order": "none"}, "run_times": {"this_property": ["r²SCAN+rVV10 single point with band energies, 5 runs (11 atoms, 45 k-points): from 8 s (bands at 57 k-points) to 24 s (bands at 320 k-points) on 16 vCPUs (Intel Xeon), summing to 77 s.", "r²SCAN+rVV10 single point with band energies (11 atoms, 45 k-points, bands at 1 k-point): 11 s on 4 vCPUs (Intel Xeon).", "BoltzTraP2, band interpolation and Boltzmann transport (11 atoms, 4 bands, 567 irreducible k-points): 3 s on 4 vCPUs (AMD EPYC).", "Together these used 21 vCPU-minutes."]}}